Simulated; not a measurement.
{"property": "hyperfine couplings of a paramagnetic defect, as ESR and ENDOR would see them", "host": "monoclinic HfO₂", "formula": "HfO2", "defect": "Nb on a site of Hf next to Sr on a site of Hf", "symbol": "Nb_Hf–Sr_Hf", "charge": 0, "spin_S": "1/2", "method": "Every coupling is calculated by DFT, and not measured, in the plane-wave PAW program VASP 6.6.1 (a patched build), with the tensors as in Szász, Hornos, Marsman and Gali (Phys. Rev. B 88, 075202). Each is under its method's name: the screened hybrid HSE06; DD-PBE0, an unscreened hybrid with a share of 1/ε∞ = 0.22 of exact exchange (with ε∞ from r²SCAN in our DFT code); the meta-GGA r²SCAN; or the GGA PBEsol. With less exact exchange a trapped carrier tends to spread further. The cell has 144 sites, on r²SCAN's lattice from our DFT code, with the Γ point alone, a cutoff of 400 eV and the PAW files Hf_sv, Nb_sv, O and Sr_sv_GW. The starting structure and the spin came from an earlier search over sites, shapes and spins, in r²SCAN and HSE06 in our DFT code. HSE06 relaxed it at that spin, aiming at forces under 0.05 eV/Å. Each method was then made self-consistent at that one structure and spin, from HSE06's orbitals. The contact term includes VASP's perturbative term for the core's polarisation at Nb and O, which VASP finds with a GGA's potential in every method. It leaves out the frozen core's polarisation at Hf and Sr. No quadrupole coupling is given for Hf, as the field gradient there depends too much on the PAW file or on spin–orbit coupling. The calculation is scalar-relativistic, with no spin–orbit coupling, and so has no g shift and no orbital term. It has no vibrations either. Nuclear spins, moments and abundances are from EasySpin's table, after Stone (IAEA INDC(NDS)-0658 and 0650).", "lab_check": "For nuclei other than transition-metal guests' own, the method passed its check against 73 measured couplings of 45 centres: HSE06's median error in a coupling's size was 7%, with 65 within 30%. DD-PBE0's was 7%, r²SCAN's 10% and PBEsol's 19%. HSE06's median error in 16 measured quadrupole couplings' sizes was 8%, and 58 of 71 centres had the point group of their source's model. Signs weren't checked, and many of the measured values were read from abstracts or from others' tables. Another 8 measured centres have no finished calculation.", "known_error": "In tests in HSE06 on a few centres, the largest coupling of the atom with the most spin changed by up to 7% in a cell twice as large (5 centres, in SiC, AlN, Si₃N₄ and HfO₂), by up to 3% with a higher cutoff and finer grids (9 centres), and by under 1% when relaxed further (10). In the first two of those tests, weaker couplings changed by up to 11% and 6%. All of those were at the Γ point. For five more centres in smaller cells of InGaZnO₄, In₂O₃ and ZnO, three of them at a mean-value point, the higher cutoff and finer grids changed none by over 4%. In narrower gaps the spin reaches further, and the errors are larger: for Se⁺ in Si, in PBEsol, 512 sites on a mesh changed the nearest Si's coupling by about 20%, and a weaker one by over a factor of two. Each PAW file was tested on a few small radicals or free ions, against all-electron X2C in PySCF in the same functional, with the coupling's operator by our own code. Each isotope below has VASP's error in a for the worst test with s-like spin, and for the worst with pure p or d spin, whose a comes from polarisation alone, where there was such a test. Those errors are percentages of the all-electron HSE06 value, and a positive one lies on the side away from zero. With p or d spin, much of r²SCAN's and PBEsol's difference from HSE06 in a is this error in the core's treatment, so b and the atoms' spins compare the functionals more fairly. The field gradients weren't tested in that way. Quadrupole couplings of B, Zn, Ga, Ge and In may be somewhat off. Searching 61 defects again, with three times the random moves, found a lower state at 7 of their 183 stable charges (4%).", "definitions": "Couplings are for H = S·A·I, with the state's whole spin S, and include the sign of the isotope's magnetic moment. The isotropic part a is the contact term. The axial part b is half of the dipolar principal value of largest size, so an axial tensor has a + 2b along its axis and a − b across it. At g = 2, 28.0 MHz splits a line by 1 mT. Vzz is the electric field gradient's principal value of largest size, and η is |Vxx − Vyy|/|Vzz|. In the methods other than HSE06, b and Vzz are from the principal values whose axes lie nearest to HSE06's. An atom's spin is the net spin, in electrons, of all the space that is nearer to it than to any other atom, so a vacancy's is shared among its neighbours. The parts by angular momentum are those within its PAW sphere, which misses much of a diffuse orbital and can take in some of a neighbour's. Places are in Å from the defect's middle. They and the axes are in the Cartesian frame of the primitive cell below. A small v is a vacancy.", "notes": ["In the search this charge was never the lowest, at any Fermi level in the gap, so it would be seen only out of equilibrium, as after light or irradiation."], "structure_in_HSE06": {"in_words": "One Nb lies on a 7-fold site of Hf, with 7 O at 1.83 to 2.27 Å. One Sr lies on a 7-fold site of Hf, with 7 O at 2.33 to 2.47 Å. Those two atoms are 3.96 Å apart.", "atoms_as_element_x_y_z_spin": ["Nb -1.39 1.39 0.21 0.00", "Sr 1.39 -1.39 -0.21 0.02", "O 0.15 0.45 0.49 0.00", "O -0.30 2.84 -0.47 0.00", "O -2.06 -0.02 -1.17 0.00", "O -2.94 2.43 1.14 0.00", "O -0.73 1.99 2.10 0.00", "O -2.53 2.40 -1.44 0.00", "O -2.48 -0.21 1.40 0.00", "O 2.27 -2.90 1.33 0.00", "O -0.74 -2.34 -0.60 0.54", "O 0.68 -0.60 -2.35 0.00", "O 2.71 -2.96 -1.49 0.00", "O 2.64 -0.14 1.50 0.00", "O 3.16 -0.07 -1.32 0.00", "O -2.59 -2.75 -1.48 0.42"]}, "spin_on_all_atoms_by_element": {"HSE06": {"Hf": -0.03, "Nb": 0.0, "O": 1.01, "Sr": 0.02}, "DD-PBE0": {"Hf": -0.03, "Nb": 0.0, "O": 1.01, "Sr": 0.02}, "r²SCAN": {"Hf": -0.03, "Nb": 0.0, "O": 1.01, "Sr": 0.02}, "PBEsol": {"Hf": -0.01, "Nb": 0.0, "O": 1.0, "Sr": 0.02}}, "isotopes": {"⁸⁷Sr": {"I": "9/2", "γ/2π_MHz/T": -1.851, "Q_barn": 0.305, "natural_abundance_percent": 7.0, "tests_on_radicals": {"with s-like spin": {"all_electron_a_in_HSE06_MHz": -405, "VASP's_error_percent": {"HSE06": -2, "r²SCAN": 24, "PBEsol": -1}}, "VASP's_error_in_b_in_HSE06_percent": 8}}, "⁹³Nb": {"I": "9/2", "γ/2π_MHz/T": 10.452, "Q_barn": -0.32, "natural_abundance_percent": 100.0, "tests_on_radicals": {"with pure d spin": {"all_electron_a_in_HSE06_MHz": -672, "VASP's_error_percent": {"HSE06": -18, "r²SCAN": -32, "PBEsol": -20}}}}, "¹⁷O": {"I": "5/2", "γ/2π_MHz/T": -5.774, "Q_barn": -0.0256, "natural_abundance_percent": 0.038, "tests_on_radicals": {"with s-like spin": {"all_electron_a_in_HSE06_MHz": -275, "VASP's_error_percent": {"HSE06": 3, "r²SCAN": 15, "PBEsol": 6}}, "with pure p spin": {"all_electron_a_in_HSE06_MHz": -58.8, "VASP's_error_percent": {"HSE06": 5, "r²SCAN": 69, "PBEsol": 19}}, "VASP's_error_in_b_in_HSE06_percent": 2}}, "¹⁷⁷Hf": {"I": "7/2", "γ/2π_MHz/T": 1.728, "Q_barn": 3.37, "natural_abundance_percent": 18.6, "tests_on_radicals": {"with pure d spin": "none", "with s-like spin": {"all_electron_a_in_HSE06_MHz": 511, "VASP's_error_percent": {"HSE06": 10, "r²SCAN": 10, "PBEsol": 12}}, "VASP's_error_in_b_in_HSE06_percent": -7}}}, "about_the_shells": "No symmetry was imposed on the runs. The approximate point group has those of the crystal's operations that keep the nearby atoms within 0.07 Å (0.2 Å in a flexible network, if its bonds match), and the main spins and their couplings within 15%, in HSE06 or on a mesh if one was run. Spins and tensors are averaged over it, since the supercell and its k-point often have less symmetry than the defect. Where they split like nuclei by more than that, the group found is too low. A shell is the nuclei of one element that lie about as far from the defect's middle and whose principal values match within about 5% of the largest, by symmetry or by chance. Its values are their mean, and its place, neighbours and axis are those of one of them. Only the defect's own atoms, those with the most spin and the most strongly coupled are given, and none that lies nearly as close to the defect's image in the next cell. The values are for one frozen structure, whose spin can be gathered on fewer atoms than ESR finds. A real centre that hops or tunnels between like distortions shows their average, and one on another of the host's sites may differ.", "approximate_point_group": "C1", "shells": [{"nucleus": "⁸⁷Sr", "count": 1, "role": "the defect's own", "place_Å": "1.39 -1.39 -0.21", "from_the_nearest_atom_with_the_most_spin_Å": 2.37, "neighbours": "7 O at 2.33 to 2.47 Å", "spin_on_each_atom": {"HSE06": 0.017, "DD-PBE0": 0.017, "r²SCAN": 0.017, "PBEsol": 0.018}, "spin_in_its_sphere_in_HSE06": {"s": 0.007, "p": 0.01, "d": 0.009, "f": 0.002}, "isotropic_a_MHz": {"HSE06": -16.6, "DD-PBE0": -16.6, "r²SCAN": -21.6, "PBEsol": -13.3}, "axial_b_MHz": {"HSE06": -5.39, "DD-PBE0": -5.42, "r²SCAN": -5.68, "PBEsol": -5.84}, "principal_values_in_HSE06_MHz": [-27.4, -11.2, -11.2], "axis_of_b_in_HSE06": "0.87 0.49 0.12", "quadrupole_coupling_eQVzz/h_MHz": {"HSE06": 67.6, "DD-PBE0": 67.5, "r²SCAN": 68.2, "PBEsol": 64.8}, "η_in_HSE06": 0.98}, {"nucleus": "⁹³Nb", "count": 1, "role": "the defect's own", "place_Å": "-1.39 1.39 0.21", "from_the_nearest_atom_with_the_most_spin_Å": 3.87, "neighbours": "7 O at 1.83 to 2.27 Å", "spin_on_each_atom": {"HSE06": 0.0, "DD-PBE0": 0.0, "r²SCAN": 0.0, "PBEsol": 0.0}, "isotropic_a_MHz": {"HSE06": -0.28, "DD-PBE0": -0.28, "r²SCAN": -0.38, "PBEsol": -0.38}, "core's_part_of_a_in_HSE06_MHz": 0.02, "axial_b_MHz": {"HSE06": 0.23, "DD-PBE0": 0.23, "r²SCAN": 0.22, "PBEsol": 0.2}, "principal_values_in_HSE06_MHz": [-0.54, -0.5, 0.18], "axis_of_b_in_HSE06": "-0.08 0.97 0.25", "quadrupole_coupling_eQVzz/h_MHz": {"HSE06": 84.6, "DD-PBE0": 84.5, "r²SCAN": 83.9, "PBEsol": 85.1}, "η_in_HSE06": 0.83}, {"nucleus": "¹⁷O", "count": 1, "role": "the one with the most spin in HSE06", "place_Å": "-0.74 -2.34 -0.60", "neighbours": "2 Hf at 2.03 to 2.09 Å, 1 O at 2.08 Å and 1 Sr at 2.37 Å", "spin_on_each_atom": {"HSE06": 0.544, "DD-PBE0": 0.538, "r²SCAN": 0.517, "PBEsol": 0.472}, "spin_in_its_sphere_in_HSE06": {"s": 0.01, "p": 0.469}, "isotropic_a_MHz": {"HSE06": -54.6, "DD-PBE0": -51.6, "r²SCAN": -81.7, "PBEsol": -36.5}, "core's_part_of_a_in_HSE06_MHz": 76.4, "axial_b_MHz": {"HSE06": -88.9, "DD-PBE0": -88.0, "r²SCAN": -84.9, "PBEsol": -74.8}, "principal_values_in_HSE06_MHz": [-232, 35.2, 33.4], "axis_of_b_in_HSE06": "0.91 0.18 0.38", "quadrupole_coupling_eQVzz/h_MHz": {"HSE06": -8.84, "DD-PBE0": -8.71, "r²SCAN": -8.08, "PBEsol": -7.0}, "η_in_HSE06": 0.29}, {"nucleus": "¹⁷O", "count": 1, "place_Å": "-2.59 -2.75 -1.48", "from_the_nearest_atom_with_the_most_spin_Å": 2.08, "neighbours": "1 O at 2.08 Å and 4 Hf at 2.19 to 2.46 Å", "spin_on_each_atom": {"HSE06": 0.424, "DD-PBE0": 0.424, "r²SCAN": 0.416, "PBEsol": 0.398}, "spin_in_its_sphere_in_HSE06": {"s": 0.013, "p": 0.365}, "isotropic_a_MHz": {"HSE06": -80.5, "DD-PBE0": -77.3, "r²SCAN": -98.5, "PBEsol": -58.7}, "core's_part_of_a_in_HSE06_MHz": 59.6, "axial_b_MHz": {"HSE06": -69.5, "DD-PBE0": -69.4, "r²SCAN": -68.1, "PBEsol": -62.9}, "principal_values_in_HSE06_MHz": [-220, -11.5, -10.4], "axis_of_b_in_HSE06": "0.89 0.06 0.45", "quadrupole_coupling_eQVzz/h_MHz": {"HSE06": -6.43, "DD-PBE0": -6.43, "r²SCAN": -6.19, "PBEsol": -5.7}, "η_in_HSE06": 0.05}, {"nucleus": "¹⁷⁷Hf", "count": 1, "place_Å": "-0.96 -1.66 -2.56", "from_the_nearest_atom_with_the_most_spin_Å": 2.09, "neighbours": "7 O at 1.97 to 2.41 Å", "spin_on_each_atom": {"HSE06": -0.013, "DD-PBE0": -0.013, "r²SCAN": -0.012, "PBEsol": -0.009}, "spin_in_its_sphere_in_HSE06": {"s": -0.001, "p": -0.001, "d": -0.013}, "isotropic_a_MHz": {"HSE06": -24.3, "DD-PBE0": -23.3, "r²SCAN": -21.0, "PBEsol": -16.4}, "axial_b_MHz": {"HSE06": -0.99, "DD-PBE0": -0.98, "r²SCAN": -0.98, "PBEsol": -0.93}, "principal_values_in_HSE06_MHz": [-26.3, -24.1, -22.4]}, {"nucleus": "¹⁷⁷Hf", "count": 1, "place_Å": "-1.46 -4.00 0.31", "from_the_nearest_atom_with_the_most_spin_Å": 2.03, "neighbours": "7 O at 2.02 to 2.46 Å", "spin_on_each_atom": {"HSE06": -0.016, "DD-PBE0": -0.015, "r²SCAN": -0.014, "PBEsol": -0.01}, "spin_in_its_sphere_in_HSE06": {"s": -0.001, "p": -0.001, "d": -0.015}, "isotropic_a_MHz": {"HSE06": -24.0, "DD-PBE0": -23.0, "r²SCAN": -20.9, "PBEsol": -16.3}, "axial_b_MHz": {"HSE06": -0.91, "DD-PBE0": -0.89, "r²SCAN": -0.81, "PBEsol": -0.68}, "principal_values_in_HSE06_MHz": [-25.8, -23.4, -22.6], "axis_of_b_in_HSE06": "0.35 -0.47 0.81"}, {"nucleus": "¹⁷⁷Hf", "count": 1, "place_Å": "-3.20 -4.33 -2.87", "from_the_nearest_atom_with_the_most_spin_Å": 3.89, "neighbours": "7 O at 2.03 to 2.28 Å", "spin_on_each_atom": {"HSE06": 0.006, "DD-PBE0": 0.006, "r²SCAN": 0.005, "PBEsol": 0.007}, "spin_in_its_sphere_in_HSE06": {"p": 0.001, "d": 0.003}, "isotropic_a_MHz": {"HSE06": 6.16, "DD-PBE0": 6.2, "r²SCAN": 3.86, "PBEsol": 2.85}, "axial_b_MHz": {"HSE06": 3.05, "DD-PBE0": 3.1, "r²SCAN": 3.15, "PBEsol": 3.49}, "principal_values_in_HSE06_MHz": [12.3, 3.16, 3.07], "axis_of_b_in_HSE06": "0.05 0.68 0.73"}, {"nucleus": "¹⁷⁷Hf", "count": 1, "place_Å": "-3.60 -1.23 -0.21", "from_the_nearest_atom_with_the_most_spin_Å": 3.08, "neighbours": "7 O at 2.03 to 2.22 Å", "spin_on_each_atom": {"HSE06": -0.004, "DD-PBE0": -0.004, "r²SCAN": -0.004, "PBEsol": -0.003}, "spin_in_its_sphere_in_HSE06": {"d": -0.003}, "isotropic_a_MHz": {"HSE06": -7.02, "DD-PBE0": -6.89, "r²SCAN": -7.52, "PBEsol": -6.88}, "axial_b_MHz": {"HSE06": -0.33, "DD-PBE0": -0.32, "r²SCAN": -0.37, "PBEsol": -0.28}, "principal_values_in_HSE06_MHz": [-7.69, -6.75, -6.64], "axis_of_b_in_HSE06": "-0.56 0.67 0.50"}], "agreement_between_methods": {"about": "Each is against HSE06. The overlap is 1 − Σ|s − s′|/Σ(|s| + |s′|) over all atoms, and is 1 where their spins are the same. The counts and the mean are over the shells above that have a principal value of 5 MHz or more in HSE06, and the mean is of the changes' sizes, in the principal value whose axis lies nearest to that of HSE06's largest. DD-PBE0 has nearly HSE06's share of exact exchange in this host, so their agreement is little test.", "DD-PBE0": {"overlap_of_the_atoms'_spins": 0.99, "shells_with_the_same_sign_of_a": "7 of 7", "same_strongest_shell": true, "mean_change_in_the_largest_principal_value_percent": 2}, "r²SCAN": {"overlap_of_the_atoms'_spins": 0.97, "shells_with_the_same_sign_of_a": "7 of 7", "same_strongest_shell": true, "mean_change_in_the_largest_principal_value_percent": 12}, "PBEsol": {"overlap_of_the_atoms'_spins": 0.91, "shells_with_the_same_sign_of_a": "7 of 7", "same_strongest_shell": true, "mean_change_in_the_largest_principal_value_percent": 19}}, "host_crystal": {"space_group": "P2_1/c", "primitive_cell_Å": ["5.1136 0.0000 -0.0068", "0.0000 5.1816 0.0000", "-0.8647 0.0000 5.2237"], "supercell_matrix": [[-1, 2, -1], [1, 2, 1], [2, -1, -1]], "nearest_image_Å": 12.4}, "run_times": ["a rough start in PBEsol or PBEsol+U, an HSE06 relaxation, and the couplings in HSE06 and then in the three other methods, in VASP (144 atoms): 9,359 s on 16 vCPUs (AMD EPYC)."]}